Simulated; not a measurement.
{"formula": "ScPuS3", "space_group": "Pnma", "property": "magnetic ground state among collinear orders", "method": {"name": "r²SCAN", "program": "dft", "known_error": "On compounds of Ce, Yb and the actinides in our tests, it told rightly whether a magnet has a net moment or is an antiferromagnet in 29 of 41, and gave moments to 30 of 43 that have no magnetic order."}, "notes": ["The moments are spins alone, and a site's is that within a sphere whose radius is about 0.4 of its atom's shortest bond.", "A label such as S1 counts that element's sites, in the structure's order.", "The values with spin–orbit coupling rest on a further run, with no atom moved and the spins started along c. All the others leave it out. A small change in an actinide's spin doesn't show that the coupling matters little.", "A partly filled 5f shell has several states in r²SCAN, and a calculation can end in one that is up to 0.1 eV per atom above the lowest, with another gap and another ranking of the magnetic orders.", "The moments on plutonium are the spins alone, without the orbital moment, which opposes the spin and is usually as large or larger. The real moments on plutonium, and their order, may be quite different, or they may vanish. With five 5f electrons plutonium's real moment is about 1 μB at most, and with six it is zero, so a larger spin here doesn't mean a larger real moment.", "r²SCAN puts the filled 5f levels of plutonium too high and the empty ones too low, so the real gap may be much wider than r²SCAN's.", "With spin–orbit coupling a gap in r²SCAN is usually too narrow, so it needn't be nearer the real one than the gap without."], "caution": "Some of these results are doubtful; see the notes after them.", "values": {"magnetic_order": "ferromagnetic", "kind_of_order_is_decided_in_this_method": false, "net_moment_μB_per_formula_unit": 5.0, "magnetisation_T": 0.53, "site_moments_μB": {"Pu": 4.72, "S1": -0.04, "S2": -0.04}, "with_spin_orbit": {"sizes_of_spin_moments_μB": {"Pu": 4.54}, "net_spin_moment_μB_per_formula_unit": 4.84}, "without_it_on_the_same_k_points": {"sizes_of_spin_moments_μB": {"Pu": 4.72}, "net_spin_moment_μB_per_formula_unit": 5.0}}, "structure": {"cell": {"a": 7.137, "b": 9.53, "c": 6.456}, "sites": [["Sc", "4a", 0, 0, 0], ["Pu", "4c", 0.099, 0.25, 0.4618], ["S", "4c", 0.4577, 0.25, 0.6337], ["S", "8d", 0.1875, 0.5656, 0.6784]], "relaxed_in": "r²SCAN", "starting_structure": "a guess, made by putting other elements into another crystal's structure, and relaxing or resizing it with learned potentials"}, "ground_state": {"method": "r²SCAN", "program": "dft", "energy_above_hull_meV_per_atom": 11}, "notes_on_the_results": {"notes": ["By their coarse meshes of k-points, the list's energies can be several meV off.", "The magnetic order is undecided, since the lowest states are too close to rank with confidence. One of them has opposed spins and no net moment, and the values are for another. The pairs that S bridges at over 140° are Pu–S–Pu at 6.15 Å (152°).", "No state is clearly lower than this one, of those found from 14 collinear starts. The list's distances and energies, per Pu, are from rougher runs with fewer k-points, on the structure relaxed from parallel spins. With the two compared states relaxed and with the full k-points, the best other state (spins opposed in half of the pairs at 4.50 Å, 1/4 at 4.99 Å, half at 5.16 Å, 1/4 at 6.15 Å and none at 6.46 Å) lies 0.1 meV per Pu lower. That is so slight that parallel spins are shown by convention. The best other state turns over less often than the simplest orders do, as with two layers up and two down, or unevenly, as with one spin in four. Against parallel spins, the lowest of the simplest lies at +2.0 meV per Pu with the full k-points. The gap depends on the order: in r²SCAN and on the same k-points, another state, with opposed spins and no net moment, has a gap that is 0.15 eV wider. The list leaves out further states, from +5.4 up."]}}